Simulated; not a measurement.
{"formula": "Sc3RhO6", "space_group": "R-3", "property": "orbital make-up of the electronic states", "method": {"name": "r²SCAN, with Löwdin's projections of the states", "program": "our DFT code", "known_error": "In our tests on 61 crystals, our DFT code and VASP agreed within 0.05 eV on a centre and 1 point on a share nine times in ten, but another choice of orbitals often changes a share by 10 to 60% of itself, and typically moves a centre by 0.1 eV, or by 0.3 for an early metal's d and 0.7 for a metal's p."}, "notes": ["Our DFT code projects the states on free atoms' orbitals, made orthogonal by Löwdin's method, and our own script averages over energy, so counts and shares are approximate.", "A shell's centre is the mean energy of the middle 80% of its filled states, over all its element's atoms, and its marks are the means around their 10% and 90% points. Its count includes its share of the bonds, so a formally empty shell has one too.", "What a shell has below the lowest energy that is counted, as in the 2s bands of N, O and F, is left out, so its count can be short.", "Energies are from the valence-band top, and states are counted down to −12 eV. A shell may have gaps between its marks, so its centre is a mean and needn't be a level. Weight in a distant band can pull a mark far out, and the centre too.", "The shares of the highest filled and the lowest empty state are means over any states that are degenerate with them. Those within 0.3 eV can differ, since a flatter band nearby can outweigh that state.", "The rest of the states lies in shells that aren't named, such as most elements' outer s, or in no orbital, as between the atoms. Most metals' empty p shells aren't projected on, so their neighbours' counts and shares take in part of that weight.", "The d shell of Sc is wide enough to take in part of the neighbours' states, so its weight in the filled states can be too high.", "The remaining notes are on the crystal's structure and ground state.", "In our tests on compounds of Rh, Ir, Pd, Pt or Au with oxygen or a halogen, the gap in r²SCAN was typically 30 to 50% narrower than HSE06's, which may itself be too wide."], "values": {"filled_shells": {"Sc 3d": {"electrons_per_atom": 1.2, "centre_eV": -4.01, "lower_mark_eV": -5.6, "upper_mark_eV": -1.8}, "Rh 4d": {"electrons_per_atom": 7.3, "centre_eV": -2.16, "lower_mark_eV": -5.6, "upper_mark_eV": -0.2}, "O 2p": {"electrons_per_atom": 5.0, "centre_eV": -3.69, "lower_mark_eV": -5.5, "upper_mark_eV": -1.9}}, "shares_within_0.3_eV_of_the_valence_band_top_percent": {"Rh 4d": 66, "O 2p": 29, "Sc 3d": 4, "the rest": 2}, "shares_within_0.3_eV_of_the_conduction_band_bottom_percent": {"Rh 4d": 51, "O 2p": 21, "Sc 3d": 20, "the rest": 8}, "shares_of_the_highest_filled_state_percent": {"Rh 4d": 63, "O 2p": 33, "Sc 3d": 3, "the rest": 1}, "shares_of_the_lowest_empty_state_percent": {"Rh 4d": 51, "Sc 3d": 24, "O 2p": 17, "the rest": 8}}, "structure": {"cell": {"a": 8.832, "c": 10.318}, "sites": [["Sc", "18f", 0.0429, 0.2665, 0.2051], ["Rh", "3a", 0, 0, 0], ["Rh", "3b", 0, 0, 0.5], ["O", "18f", 0.0226, 0.2135, 0.4009], ["O", "18f", 0.0278, 0.1871, 0.8724]], "relaxed_in": "r²SCAN", "starting_structure": "a calculated one from the Alexandria database"}, "ground_state": {"method": "r²SCAN", "program": "our DFT code", "energy_above_hull_meV_per_atom": 5, "magnetic_order": "none"}, "run_times": {"this_property": ["Our DFT code, r²SCAN single point with density of states (20 atoms, 4×4×4 k-mesh, 9×9×9 k-mesh for the density of states): 18 s on 16 vCPUs (AMD EPYC)."]}}